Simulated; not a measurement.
{"formula": "ZrTaMn2", "space_group": "P4/mmm", "property": "optical response and colour of a metal", "method": {"name": "r²SCAN", "program": "dft", "known_error": "In our tests on 21 metals, its reflectance near 633 nm missed the measured one by 4 percentage points in the median, but by 19 to 28 in copper, TiN and AuAl₂, and in an earlier test by 38 in VN."}, "notes": ["The spectrum is that of independent particles, without local fields or spin–orbit coupling. The free electrons' damping isn't calculated, but taken as 0.1 eV. The transitions between bands are smeared by 0.1 eV, and their lifetimes, which would smooth peaks and dips, are left out.", "A reflectance is a flat surface's at normal incidence, and the colour is that of its mirror reflection in daylight. They and ε are means over polarisations. The film is free-standing and has that mean ε, and the sunlight is AM1.5G. The sphere is far smaller than the wavelength, and a value for a range is a mean over photon energy.", "These are the figures of the magnetic order that is given, and can change much with that order. The plasma energy and colour can be far off if the moments are false.", "The lowest plasmon is taken as the first energy at which ε₁ rises through zero with an ε₂ under 2, or under 5 if that zero is sharp. The strongest peak of energy loss can lie far higher. Over 8 eV ε₁ often grazes zero, so the plasmon can be many eV wide, and another zero could have counted. Its energy hasn't been tested against measurement.", "The remaining notes are on the crystal's structure and ground state.", "r²SCAN can give a metal moments that are too large, or that the real one lacks, and can choose the wrong order."], "caution": "The crystal's structure or ground state is in some doubt; see the notes after the results.", "values": {"unscreened_plasma_energy_of_free_electrons_eV": 5.43, "least_unscreened_plasma_energy_over_polarisations_eV": 5.36, "polarisation_of_plasmon_and_onset": "none, as they are those of the mean ε", "lowest_plasmon_eV": 20.15, "interband_onset_eV": null, "reflectance_percent": {"450 nm": 56, "550 nm": 56, "633 nm": 54, "650 nm": 53}, "permittivity_at_633_nm": {"ε1": 15, "ε2": 27}, "interband_ε2": {"0.5 eV": 34, "0.75 eV": 19, "1 eV": 12, "1.25 eV": 14, "1.5 eV": 19, "2 eV": 27, "3 eV": 25, "5 eV": 12}, "colour_CIELAB": {"L*": 79, "a*": -2, "b*": -1, "C*": 2}, "sunlight_absorbed_by_an_opaque_piece_percent": 44, "daylight_through_a_10_nm_film_percent": 14, "width_of_hyperbolic_range_eV": 0.0, "absorption_of_a_small_sphere_in_water_um2_per_um3": {"400 to 700 nm": 8.2, "700 to 1350 nm": 5.4}, "mean_interband_ε2_from_800_to_2500_nm": 18}, "structure": {"cell": {"a": 3.102, "c": 6.258}, "sites": [["Zr", "1a", 0, 0, 0], ["Ta", "1b", 0, 0, 0.5], ["Mn", "2h", 0.5, 0.5, 0.2643]], "relaxed_in": "r²SCAN", "starting_structure": "a calculated one from the Alexandria database"}, "ground_state": {"method": "r²SCAN", "program": "dft", "energy_above_hull_meV_per_atom": 153, "magnetic_order": "ferromagnetic", "kind_of_order_is_decided_in_this_method": false}, "notes_on_the_results": {"notes": ["The free electrons' plasma energy is 5.43 eV (5.5 across c and 5.4 along c). The mean ε₁ first rises through zero at 1.08 eV, but with an ε₂ of 15 that is too damped to count as a plasmon. The lowest zero that is sharp, or has little loss, is the plasmon at 20.15 eV.", "Up to 8 eV, the mean ε₂ of the transitions between bands has a local peak of 31 at 2.3 eV. It is already over 1 at 0.3 eV, the lowest energy that is looked at, so no onset is given. A clear window, in which it stays under 1 just above the plasmon, is looked for only where the plasmon lies under 5 eV.", "Between 0.5 and 5 eV, a small sphere of it in water absorbs with its most prominent peak at 1.06 eV, where its cross-section for each volume is 7.6 μm² per μm³ and ε is −2.9 + 14i for the polarisation that absorbs most. By 5 eV that cross-section has risen further, to 43. The sphere's plasmon needs ε₁ near −3.5 and a small ε₂.", "From 3.17 eV to 3.24 eV, ε₁ is negative for one polarisation and positive for another, and that is the widest of several such stretches. But to count as hyperbolic it has to be larger in size than ε₂ in both, and no such range is 0.05 eV wide. Within that stretch it comes nearest at 3.20 eV, where ε is −0.89 + 26i across c and 0.75 + 25i along c.", "The remaining notes are on the crystal's structure and ground state.", "Another structure of this formula, one built by analogy with a form of ZrTaTc₂, in space group I4/mmm, lies 6 meV per atom below the crystal.", "The magnetic order is undecided, since the lowest states are too close to rank with confidence."]}, "run_times": {"this_property": ["r²SCAN single point with independent-particle optics (4 atoms, 3,388 k-points, 847-point k-mesh for the optics, 69 bands, k·p interpolation between the k-points, spin-polarised): 1.8 min on 4 vCPUs (AMD EPYC)."]}}